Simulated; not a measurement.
{"material": "amorphous SnO₂", "defect": "O vacancy", "method": "These results are calculated by density functional theory, in the hybrid HSE06 unless a key names another functional. The film is modelled by 6 periodic cells, with no surface, which were chosen from 8 for a low energy and a wide gap. First the learned potential PET-MAD-S 1.6 quenched them from the melt at about 60 K/ps, with springs to keep hot anions from pairing. r²SCAN then aged each by keeping whichever of over 100 local disturbances lowered it, and r²SCAN+rVV10 relaxed it to zero stress. Plain r²SCAN then relaxed its atoms once more. Each site is a random O atom of a cell. The film only relaxes about the defect, and isn't melted or annealed with it. The search can move the defect by a bond or more, and to another place at each charge. Our plane-wave PAW DFT code relaxed each charge at fixed volume and spin, first in r²SCAN (500 eV) from distorted starts and from the neighbouring charges' structures, and then in HSE06 (450 eV) from the best of those, at the k-point (¼, ¼, ¼), with Γ too for the band edges. Spin–orbit coupling and zero-point motion are left out. Charged cells have Kumagai and Oba's correction, and vertical levels that of Gake et al., both in our own code, with the film's dielectric constants from perturbation theory in r²SCAN, at Γ in one to three of its cells.", "known_error": "In our tests, mostly on vacancies, H and main-group guests in oxides and nitrides, a site's thermodynamic level in HSE06 moved by 0.05 eV in VASP at the same structures (root mean square), by 0.2 in a cell four times as large, and by 0.2 with 60% more starts, which moved a mean of six sites by 0.1. Most hardly moved, and a few by 1 eV or more. Those starts moved HSE06's vertical levels by 0.4 eV, and formation energies in both HSE06 and r²SCAN by 0.2, apart from two sites in Si₃N₄. Where we compared them, HSE06's gaps of such cells lay from about 1.5 eV under measured ones (SiO₂ and AlN) to about 1 over (Nb₂O₅), so whether a level near an edge is in a real film's gap isn't settled.", "check_against_measurements": "In HSE06, eleven vertical levels in amorphous oxides were 0.9 eV from measured absorption, photoemission and detrapping energies (root mean square), which misses our bar of 0.6, though an absorption also has the attraction that these leave out. The error in a change was 1.2 eV, against 2.1 for predicting none. HSE06's thermodynamic levels in two silicate glasses failed against redox potentials in melts: under 80% of pairs were in order, and changes were worse than predicting none. A melt compensates each charge and these cells don't, and the errors follow the defect's charge, by about 1 eV for each unit.", "definitions": "A level is the Fermi level at which two relaxed charges are equal in energy, whatever barrier lies between them. A vertical level keeps the atoms of its first charge, and has no attraction between electron and hole. Each method's edges are its own highest filled and lowest empty levels of the same cell with nothing added. They can be tail states, and they and the film's own traps can lie on the miscoordinated atoms that a fast quench leaves. U is the level at which a charge gains an electron less that at which it loses one. It is given only at sites where every carrier is on or beside the defect, so its mean needn't be the difference of the mean levels. A carrier counts as spread if under about half of it lies in a sphere of 15 atoms' volume. So small a cell can't hold a shallow, hydrogen-like state. A state with no unpaired electron is spin-restricted. Each method has its own state of each charge, which is the lowest that it found, except that one with a spread carrier has to be 0.7 eV lower to count, and one with a carrier trapped elsewhere 0.5 eV. Charges that weren't tried can be lower, as the film itself can trap further carriers. A bond is any contact within 0.45 Å of the covalent radii's sum that no third atom bridges at over 80°. Formation energies have the Fermi level at the method's own valence edge, and exchange atoms with O₂ molecules. They leave out what the glass itself gained, where undoing the defect shows a gain. That as first relaxed is of the vacancy where it was made, with no search. An atom's spin or share is that in its Voronoi cell.", "charges_tried": ["+2", "+1", "0", "−1", "−2"], "site": "5 of 6", "place_angstrom": [6.05, 0.03, 3.62], "bonds_of_the_O_that_was_there_in_r2scan": "Sn at 2.05, Sn at 2.06, Sn at 2.13 Å", "the_host_cells_atoms_by_number_of_bonds_in_r2scan": {"O": {"2": 4, "3": 64, "4": 2}, "Sn": {"5": 5, "6": 27, "7": 3}}, "structure_before_relaxing_made_from_the_r2scan_host": {"lattice_angstrom": [[10.999, 0.039, -0.393], [0.041, 11.011, -0.173], [-0.396, -0.174, 11.246]], "positions_angstrom": {"O1": [5.16, 1.58, 5.37], "O2": [10.56, 9.31, 7.0], "O3": [10.29, 1.19, 9.83], "O4": [6.79, 6.01, 6.12], "O5": [5.64, 6.59, 3.9], "O6": [10.06, 11.08, 2.39], "O7": [3.19, 2.37, 7.11], "O8": [4.18, -0.29, 0.01], "O9": [5.4, 4.5, 10.66], "O10": [1.7, 9.64, 9.45], "O11": [12.05, 3.11, 1.48], "O12": [3.47, 4.23, 0.75], "O13": [0.71, -0.47, 5.61], "O14": [5.01, 7.01, 1.04], "O15": [10.18, 3.04, 3.73], "O16": [3.31, -0.36, 6.26], "O17": [2.47, 1.65, 10.65], "O18": [0.28, 3.88, 10.77], "O19": [10.92, 8.22, 2.92], "O20": [4.63, 1.61, 9.23], "O21": [2.58, 7.55, 3.49], "O22": [3.5, 5.84, 5.89], "O23": [7.61, 5.75, 9.21], "O24": [5.0, 4.12, 6.96], "O25": [7.13, 2.93, 7.79], "O26": [7.72, 1.89, 2.9], "O27": [1.8, 4.01, 5.3], "O28": [8.83, 4.14, 5.63], "O29": [1.65, 6.18, 11.36], "O30": [4.66, 9.42, 1.79], "O31": [8.1, 6.83, 0.45], "O32": [9.49, 3.71, 8.27], "O33": [7.95, 8.96, 8.23], "O34": [3.22, 4.44, 9.3], "O35": [4.24, 3.69, 3.84], "O36": [2.08, 5.08, 2.97], "O37": [7.77, 4.01, 1.56], "O38": [9.13, 8.02, 5.48], "O39": [1.6, 7.79, 5.93], "O40": [6.19, 11.22, 7.11], "O41": [0.93, 4.31, 7.7], "O42": [1.56, 1.57, 4.4], "O43": [6.83, 9.16, 5.61], "O44": [9.15, 0.39, 7.73], "O45": [7.7, 10.98, 0.9], "O46": [7.83, 8.57, 2.98], "O47": [0.97, 6.83, 8.59], "O48": [8.4, 6.04, 3.49], "O49": [4.33, 9.01, 4.5], "O50": [-0.01, 5.86, 5.43], "O51": [10.19, 6.53, 10.22], "O52": [1.21, 0.37, 1.1], "O53": [1.89, 8.91, 0.87], "O54": [4.59, 9.71, 8.84], "O55": [9.59, 6.15, 7.47], "O56": [-0.06, 1.91, 6.45], "O57": [7.27, 0.79, 9.9], "O58": [8.19, 2.99, 10.65], "O59": [1.47, 0.69, 8.34], "O60": [5.68, 2.21, 1.03], "O61": [6.97, 8.93, -0.85], "O62": [1.99, 10.18, 3.09], "O63": [9.65, 8.79, 0.7], "O64": [3.67, 1.5, 2.64], "O65": [10.3, 5.55, 1.67], "O66": [3.43, 7.5, 10.03], "O67": [6.59, 3.73, 4.27], "O68": [8.82, 11.02, 4.71], "O69": [10.29, 9.07, 9.7], "Sn70": [8.4, 3.98, 3.48], "Sn71": [6.51, 10.19, 8.89], "Sn72": [2.29, 9.3, 4.84], "Sn73": [1.85, 6.11, 4.68], "Sn74": [5.34, 10.54, 5.31], "Sn75": [7.97, 4.87, 7.37], "Sn76": [5.09, 8.84, -0.18], "Sn77": [0.31, 9.62, 1.94], "Sn78": [-0.17, 5.15, 9.22], "Sn79": [7.42, 7.38, 4.67], "Sn80": [8.59, 1.99, 8.88], "Sn81": [2.4, 3.07, 3.42], "Sn82": [10.82, 3.91, 5.6], "Sn83": [-0.12, -0.47, 9.06], "Sn84": [3.07, -0.22, 1.71], "Sn85": [10.83, 7.4, 6.47], "Sn86": [3.59, 5.68, 10.91], "Sn87": [5.25, 4.98, 5.13], "Sn88": [5.58, 2.09, 3.35], "Sn89": [7.99, 10.62, 2.82], "Sn90": [7.33, 4.84, 11.03], "Sn91": [1.1, 7.9, 10.33], "Sn92": [2.93, 4.38, 7.31], "Sn93": [3.11, 0.05, 9.41], "Sn94": [8.58, 7.84, 10.12], "Sn95": [8.66, 9.8, 6.38], "Sn96": [4.52, 3.03, -0.44], "Sn97": [9.34, 7.26, 2.1], "Sn98": [-0.47, 0.97, 4.65], "Sn99": [4.43, 7.76, 2.85], "Sn100": [1.85, 1.08, 6.4], "Sn101": [1.06, 2.13, 0.14], "Sn102": [5.31, 2.14, 7.32], "Sn103": [7.63, 1.91, 0.76], "Sn104": [12.01, 5.13, 0.87]}}, "gap_in_hse06_ev": 2.3, "gap_in_r2scan_ev": 1.23, "levels": [{"charges": "+2/+1", "above_valence_edge_in_hse06_ev": null, "below_conduction_edge_in_hse06_ev": null, "notes_on_hse06": ["Here there is no value, as a carrier is spread over the cell at charge +1."]}, {"charges": "+1/0", "above_valence_edge_in_hse06_ev": null, "below_conduction_edge_in_hse06_ev": null, "notes_on_hse06": ["Here there is no value, as a carrier is spread over the cell at charge +1."]}, {"charges": "0/−1", "above_valence_edge_in_hse06_ev": 3.11, "below_conduction_edge_in_hse06_ev": -0.82, "notes_on_hse06": ["Here it lies above the conduction edge, so charge −1 is at best metastable.", "Here a carrier lies mainly on the film's atoms beyond the defect's first neighbours at charge −1, in a trap that the film has anyway or that the defect made, or the defect has moved."]}, {"charges": "−1/−2", "above_valence_edge_in_hse06_ev": 2.99, "below_conduction_edge_in_hse06_ev": -0.69, "notes_on_hse06": ["Here it lies above the conduction edge, so charge −2 is at best metastable.", "Here a carrier lies mainly on the film's atoms beyond the defect's first neighbours at charge −1 and −2, in a trap that the film has anyway or that the defect made, or the defect has moved."]}, {"charges": "+2/0", "above_valence_edge_in_hse06_ev": 2.52, "below_conduction_edge_in_hse06_ev": -0.22, "above_valence_edge_in_r2scan_ev": 1.64, "notes_on_hse06": ["Here it lies above the conduction edge, so charge 0 is at best metastable."]}, {"charges": "0/−2", "above_valence_edge_in_hse06_ev": 3.05, "below_conduction_edge_in_hse06_ev": -0.75, "above_valence_edge_in_r2scan_ev": 2.23, "notes_on_hse06": ["Here it lies above the conduction edge, so charge −2 is at best metastable.", "Here a carrier lies mainly on the film's atoms beyond the defect's first neighbours at charge −2, in a trap that the film has anyway or that the defect made, or the defect has moved."]}], "vertical_levels": [{"from_charge": "0", "to_charge": "+1", "above_valence_edge_in_hse06_ev": 0.84, "below_conduction_edge_in_hse06_ev": 1.46}], "states_in_hse06": [{"charge": "+2", "unpaired_electrons": 0, "lowest_of_the_charges_tried_at_fermi_levels": "throughout the gap", "formation_energy_in_hse06_ev": -2.52, "formation_energy_in_r2scan_ev": -0.67, "correction_included_in_hse06_ev": 0.23, "O_atoms_that_moved_over_1.2_angstrom_and_may_have_moved_the_defect": 1, "unpaired_electrons_tried_in_either_method": [0], "starts": {"HSE06": 1, "r²SCAN": 11}, "largest_force_ev_per_angstrom": 0.023, "relaxed_positions_of_atoms_that_moved_over_0.15_angstrom": {"O1": [5.92, 0.31, 3.94], "O6": [9.87, 11.15, 2.3], "O11": [12.2, 3.24, 1.48], "O12": [3.55, 4.48, 0.65], "O14": [5.22, 7.06, 1.22], "O16": [3.22, -0.27, 5.93], "O18": [0.45, 3.99, 10.81], "O19": [10.89, 8.56, 3.11], "O21": [2.44, 7.52, 3.35], "O22": [3.46, 5.68, 5.76], "O23": [7.75, 5.72, 9.36], "O26": [7.57, 1.59, 2.49], "O27": [1.66, 3.98, 5.15], "O29": [1.94, 6.4, 11.26], "O30": [4.58, 9.42, 2.01], "O31": [8.42, 6.65, 0.6], "O33": [7.86, 9.0, 7.88], "O34": [3.35, 4.54, 9.22], "O35": [4.29, 3.18, 4.26], "O36": [2.68, 5.0, 2.99], "O37": [7.94, 4.06, 1.65], "O40": [6.07, 11.49, 6.73], "O43": [6.81, 9.17, 5.46], "O45": [6.97, 10.52, 0.98], "O48": [8.56, 6.1, 3.53], "O49": [4.19, 8.76, 4.64], "O51": [10.36, 6.53, 10.29], "O53": [1.77, 9.0, 0.86], "O54": [4.55, 9.98, 8.35], "O57": [7.24, 0.53, 9.82], "O58": [7.99, 2.75, 10.7], "O60": [5.63, 2.32, 0.88], "O61": [7.19, 8.79, -1.01], "O64": [3.65, 1.5, 2.46], "O65": [11.17, 5.95, 2.11], "O66": [4.17, 7.74, 10.1], "O67": [6.59, 3.61, 4.09], "O69": [10.14, 9.05, 9.63], "Sn71": [6.45, 9.96, 8.72], "Sn72": [2.08, 9.23, 4.72], "Sn73": [1.71, 6.02, 4.48], "Sn74": [5.18, 10.33, 5.33], "Sn76": [5.58, 8.95, 0.27], "Sn77": [0.26, 9.78, 1.96], "Sn86": [3.89, 5.94, 10.8], "Sn88": [5.56, 2.11, 3.01], "Sn89": [7.82, 10.57, 2.87], "Sn90": [7.39, 4.72, 11.14], "Sn91": [0.92, 7.94, 10.37], "Sn94": [8.65, 7.68, 10.26], "Sn96": [4.42, 3.2, -0.56], "Sn97": [9.59, 7.29, 2.23], "Sn99": [4.36, 7.65, 2.94], "Sn102": [5.31, 2.21, 7.52], "Sn103": [7.36, 1.44, 0.46], "Sn104": [12.56, 5.21, 0.86]}}, {"charge": "+1", "unpaired_electrons": 1, "carriers": "some spread over the cell", "O_atoms_that_moved_over_1.2_angstrom_and_may_have_moved_the_defect": 1, "atoms_with_most_spin": [{"atom": "Sn103", "spin": 0.06, "from_where_the_vacancy_was_made_angstrom": 3.7, "bonds": "O at 2.00, O at 2.06, O at 2.07, O at 2.08, O at 2.11 Å"}], "unpaired_electrons_tried_in_either_method": [1], "starts": {"HSE06": 5, "r²SCAN": 24}, "largest_force_ev_per_angstrom": 0.009, "relaxed_positions_of_atoms_that_moved_over_0.15_angstrom": {"O1": [5.9, 0.29, 3.95], "O6": [9.86, 11.15, 2.3], "O7": [3.23, 2.38, 6.97], "O11": [12.19, 3.24, 1.48], "O12": [3.55, 4.48, 0.65], "O14": [5.22, 7.06, 1.22], "O16": [3.21, -0.27, 5.93], "O18": [0.45, 3.99, 10.81], "O19": [10.89, 8.56, 3.1], "O21": [2.44, 7.52, 3.34], "O22": [3.44, 5.67, 5.76], "O23": [7.75, 5.73, 9.36], "O26": [7.57, 1.6, 2.53], "O27": [1.63, 3.99, 5.12], "O29": [1.94, 6.4, 11.26], "O30": [4.57, 9.42, 2.01], "O31": [8.44, 6.64, 0.6], "O33": [7.87, 8.99, 7.9], "O34": [3.34, 4.54, 9.24], "O35": [4.27, 3.17, 4.28], "O36": [2.69, 5.0, 2.99], "O37": [7.9, 4.06, 1.65], "O40": [6.08, 11.5, 6.73], "O45": [6.97, 10.52, 1.0], "O48": [8.56, 6.09, 3.53], "O49": [4.18, 8.76, 4.64], "O51": [10.37, 6.53, 10.29], "O53": [1.77, 9.01, 0.86], "O54": [4.55, 9.98, 8.32], "O57": [7.25, 0.55, 9.82], "O58": [8.02, 2.77, 10.7], "O60": [5.64, 2.32, 0.89], "O61": [7.19, 8.79, -1.0], "O64": [3.64, 1.5, 2.45], "O65": [11.19, 5.96, 2.13], "O66": [4.16, 7.74, 10.1], "O67": [6.58, 3.61, 4.11], "O69": [10.15, 9.06, 9.63], "Sn71": [6.45, 9.97, 8.73], "Sn72": [2.08, 9.24, 4.72], "Sn73": [1.68, 6.02, 4.46], "Sn74": [5.17, 10.32, 5.35], "Sn76": [5.57, 8.95, 0.27], "Sn77": [0.25, 9.79, 1.95], "Sn86": [3.89, 5.94, 10.8], "Sn88": [5.55, 2.1, 3.02], "Sn89": [7.81, 10.57, 2.88], "Sn90": [7.39, 4.72, 11.14], "Sn91": [0.93, 7.94, 10.37], "Sn94": [8.65, 7.68, 10.25], "Sn96": [4.43, 3.19, -0.55], "Sn97": [9.59, 7.29, 2.23], "Sn99": [4.35, 7.65, 2.94], "Sn102": [5.31, 2.21, 7.51], "Sn103": [7.39, 1.45, 0.49], "Sn104": [12.57, 5.21, 0.86]}}, {"charge": "0", "unpaired_electrons": 0, "carriers": "on or beside the defect", "formation_energy_in_hse06_ev": 2.53, "formation_energy_in_r2scan_ev": 2.61, "O_atoms_that_moved_over_1.2_angstrom_and_may_have_moved_the_defect": 1, "other_minima": [{"uncorrected_energy_over_this_in_hse06_ev": 0.6, "unpaired_electrons": 0, "carriers": "some spread over the cell"}, {"uncorrected_energy_over_this_in_hse06_ev": 0.8, "unpaired_electrons": 2, "carriers": "some away from the defect"}], "unpaired_electrons_tried_in_either_method": [0, 2], "starts": {"HSE06": 4, "r²SCAN": 39}, "largest_force_ev_per_angstrom": 0.015, "relaxed_positions_of_atoms_that_moved_over_0.15_angstrom": {"O1": [5.95, 0.29, 4.09], "O6": [9.84, 11.14, 2.33], "O7": [3.06, 2.52, 6.94], "O11": [12.19, 3.25, 1.47], "O12": [3.55, 4.46, 0.64], "O14": [5.19, 7.1, 1.28], "O15": [10.01, 2.94, 3.72], "O16": [3.23, -0.24, 6.05], "O18": [0.45, 4.02, 10.81], "O19": [10.81, 8.53, 3.05], "O21": [2.47, 7.59, 3.39], "O22": [3.38, 5.68, 5.75], "O23": [7.73, 5.68, 9.32], "O26": [7.55, 1.62, 2.57], "O27": [1.52, 4.05, 4.98], "O29": [1.93, 6.42, 11.27], "O30": [4.55, 9.47, 2.06], "O31": [8.44, 6.66, 0.51], "O33": [8.02, 8.71, 8.23], "O34": [3.31, 4.61, 9.28], "O35": [4.24, 3.19, 4.27], "O36": [2.69, 5.05, 2.96], "O37": [7.93, 4.07, 1.62], "O40": [6.8, 10.85, 7.01], "O43": [6.76, 8.97, 5.49], "O45": [6.93, 10.56, 1.09], "O49": [4.23, 8.86, 4.71], "O51": [10.34, 6.6, 10.22], "O53": [1.79, 9.04, 0.86], "O54": [4.64, 10.03, 8.3], "O57": [7.31, 0.48, 9.94], "O58": [7.98, 2.75, 10.7], "O60": [5.62, 2.32, 0.89], "O61": [7.12, 8.8, -0.88], "O64": [3.64, 1.48, 2.49], "O65": [11.18, 5.98, 2.09], "O66": [4.11, 7.76, 10.15], "O67": [6.55, 3.61, 4.1], "Sn71": [6.54, 9.91, 8.8], "Sn73": [1.63, 6.07, 4.41], "Sn74": [5.28, 10.37, 5.61], "Sn76": [5.53, 8.98, 0.33], "Sn77": [0.23, 9.77, 1.95], "Sn86": [3.89, 5.95, 10.86], "Sn88": [5.53, 2.06, 3.09], "Sn89": [7.8, 10.54, 2.95], "Sn90": [7.4, 4.72, 11.1], "Sn96": [4.46, 3.2, -0.6], "Sn97": [9.53, 7.29, 2.15], "Sn99": [4.38, 7.71, 3.04], "Sn103": [7.37, 1.46, 0.53], "Sn104": [12.58, 5.22, 0.85]}}, {"charge": "−1", "unpaired_electrons": 1, "carriers": "some trapped elsewhere in the film", "formation_energy_in_hse06_ev": 5.64, "correction_included_in_hse06_ev": 0.12, "O_atoms_that_moved_over_1.2_angstrom_and_may_have_moved_the_defect": 1, "atoms_with_most_spin": [{"atom": "Sn103", "spin": 0.36, "from_where_the_vacancy_was_made_angstrom": 3.7, "bonds": "O at 2.06, O at 2.14, O at 2.17, O at 2.19, O at 2.33 Å"}], "unpaired_electrons_tried_in_either_method": [1], "starts": {"HSE06": 5, "r²SCAN": 48}, "largest_force_ev_per_angstrom": 0.016, "relaxed_positions_of_atoms_that_moved_over_0.15_angstrom": {"O1": [5.87, 0.24, 4.15], "O5": [5.61, 6.46, 3.96], "O6": [9.82, 11.13, 2.36], "O7": [3.03, 2.56, 6.95], "O9": [5.49, 4.61, 10.73], "O11": [12.19, 3.26, 1.46], "O12": [3.58, 4.48, 0.65], "O14": [5.21, 7.12, 1.31], "O15": [10.01, 2.92, 3.73], "O16": [3.22, -0.23, 6.05], "O18": [0.46, 4.03, 10.79], "O19": [10.81, 8.52, 3.07], "O21": [2.44, 7.59, 3.38], "O22": [3.35, 5.67, 5.74], "O26": [7.52, 1.62, 2.8], "O27": [1.47, 4.06, 4.94], "O29": [1.95, 6.44, 11.28], "O30": [4.48, 9.46, 2.08], "O31": [8.43, 6.65, 0.53], "O33": [7.99, 8.74, 8.22], "O34": [3.33, 4.65, 9.31], "O35": [4.21, 3.14, 4.31], "O36": [2.71, 5.04, 2.96], "O37": [8.03, 3.92, 1.56], "O40": [6.78, 10.85, 6.98], "O43": [6.74, 8.94, 5.47], "O45": [6.87, 10.55, 1.19], "O49": [4.18, 8.82, 4.75], "O51": [10.34, 6.6, 10.22], "O52": [1.13, 0.5, 1.15], "O53": [1.75, 9.05, 0.87], "O54": [4.65, 10.06, 8.31], "O57": [7.31, 0.59, 9.89], "O58": [8.08, 2.91, 10.55], "O61": [7.16, 8.87, -0.86], "O64": [3.61, 1.49, 2.47], "O65": [11.2, 5.98, 2.09], "O66": [4.19, 7.78, 10.19], "O67": [6.48, 3.69, 4.06], "Sn71": [6.56, 10.0, 8.83], "Sn72": [2.14, 9.3, 4.79], "Sn73": [1.6, 6.06, 4.39], "Sn74": [5.25, 10.31, 5.66], "Sn76": [5.57, 9.02, 0.39], "Sn77": [0.19, 9.78, 1.96], "Sn86": [3.92, 5.98, 10.87], "Sn88": [5.5, 2.02, 3.12], "Sn89": [7.75, 10.53, 3.01], "Sn91": [0.96, 7.98, 10.36], "Sn96": [4.52, 3.18, -0.52], "Sn97": [9.53, 7.29, 2.16], "Sn99": [4.36, 7.7, 3.05], "Sn103": [7.62, 1.61, 0.66], "Sn104": [12.6, 5.22, 0.85]}}, {"charge": "−2", "unpaired_electrons": 0, "carriers": "some trapped elsewhere in the film", "formation_energy_in_hse06_ev": 8.63, "formation_energy_in_r2scan_ev": 7.07, "correction_included_in_hse06_ev": 0.44, "O_atoms_that_moved_over_1.2_angstrom_and_may_have_moved_the_defect": 1, "trapped_pairs": [{"what": "a pair of electrons", "mainly_on": [{"atom": "Sn103", "share": 0.37, "from_where_the_vacancy_was_made_angstrom": 3.8, "bonds": "O at 2.26, O at 2.27, O at 2.30, O at 2.32, O at 2.43 Å"}]}], "unpaired_electrons_tried_in_either_method": [0], "starts": {"HSE06": 2, "r²SCAN": 47}, "largest_force_ev_per_angstrom": 0.044, "relaxed_positions_of_atoms_that_moved_over_0.15_angstrom": {"O1": [5.79, 0.2, 4.17], "O3": [10.38, 1.28, 9.74], "O5": [5.59, 6.46, 3.95], "O6": [9.82, 11.09, 2.41], "O7": [2.99, 2.6, 6.97], "O11": [12.18, 3.25, 1.45], "O12": [3.56, 4.46, 0.61], "O14": [5.18, 7.08, 1.31], "O15": [10.01, 2.9, 3.74], "O16": [3.22, -0.24, 6.04], "O18": [0.45, 4.03, 10.78], "O19": [10.81, 8.48, 3.07], "O20": [4.54, 1.77, 9.26], "O21": [2.4, 7.57, 3.37], "O22": [3.32, 5.67, 5.69], "O26": [7.52, 1.64, 3.02], "O27": [1.44, 4.05, 4.9], "O29": [1.94, 6.45, 11.29], "O30": [4.39, 9.41, 2.08], "O31": [8.39, 6.66, 0.53], "O33": [7.96, 8.75, 8.21], "O34": [3.28, 4.8, 9.25], "O35": [4.19, 3.1, 4.34], "O36": [2.72, 5.03, 2.94], "O37": [8.11, 3.89, 1.53], "O39": [1.52, 7.73, 5.82], "O40": [6.76, 10.82, 6.93], "O41": [0.94, 4.42, 7.58], "O43": [6.73, 8.9, 5.43], "O45": [6.79, 10.41, 1.32], "O48": [8.51, 5.95, 3.43], "O49": [4.14, 8.77, 4.77], "O52": [1.08, 0.49, 1.16], "O53": [1.71, 9.04, 0.87], "O54": [4.64, 10.08, 8.32], "O57": [7.28, 0.69, 9.75], "O58": [8.2, 3.04, 10.45], "O60": [5.8, 2.31, 1.06], "O61": [7.17, 8.94, -0.85], "O64": [3.59, 1.48, 2.45], "O65": [11.2, 5.96, 2.08], "O66": [4.23, 7.78, 10.2], "O67": [6.42, 3.75, 4.0], "Sn71": [6.56, 10.06, 8.83], "Sn72": [2.12, 9.29, 4.79], "Sn73": [1.56, 6.05, 4.36], "Sn74": [5.22, 10.25, 5.67], "Sn76": [5.58, 9.01, 0.43], "Sn77": [0.16, 9.76, 1.98], "Sn79": [7.44, 7.21, 4.64], "Sn84": [2.93, -0.29, 1.63], "Sn86": [3.9, 5.96, 10.82], "Sn87": [5.15, 4.86, 5.13], "Sn88": [5.51, 1.99, 3.13], "Sn89": [7.71, 10.51, 3.05], "Sn91": [0.92, 7.98, 10.36], "Sn92": [2.95, 4.55, 7.35], "Sn95": [8.52, 9.73, 6.43], "Sn97": [9.5, 7.26, 2.17], "Sn99": [4.31, 7.66, 3.04], "Sn103": [7.97, 1.71, 0.77], "Sn104": [12.6, 5.21, 0.83]}}]}